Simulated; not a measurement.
{"formula": "C16H13ClO2S", "space_group": "P-1", "property": "orbital make-up of the electronic states", "method": {"name": "r²SCAN+rVV10, with Löwdin's projections of the states", "program": "our DFT code", "known_error": "In our tests on 61 crystals, our DFT code and VASP agreed within 0.05 eV on a centre and 1 point on a share nine times in ten, but another choice of orbitals often changes a share by 10 to 60% of itself, and typically moves a centre by 0.1 eV, or by 0.3 for an early metal's d and 0.7 for a metal's p."}, "notes": ["Our DFT code projects the states on free atoms' orbitals, made orthogonal by Löwdin's method, and our own script averages over energy, so counts and shares are approximate.", "A shell's centre is the mean energy of the middle 80% of its filled states, over all its element's atoms, and its marks are the means around their 10% and 90% points. Its count includes its share of the bonds, so a formally empty shell has one too.", "Energies are from the valence-band top, and states are counted down to −12 eV. A shell may have gaps between its marks, so its centre is a mean and needn't be a level. Weight in a distant band can pull a mark far out, and the centre too.", "The shares of the highest filled and the lowest empty state are means over any states that are degenerate with them. Those within 0.3 eV can differ, since a flatter band nearby can outweigh that state.", "The rest of the states lies in shells that aren't named, such as most elements' outer s, or in no orbital, as between the atoms.", "The remaining notes are on the crystal's structure and ground state.", "In a crystal of molecules, the gap in r²SCAN+rVV10 was typically 35 to 45% narrower than by G₀W₀ in our tests."], "caution": "Some of these results are doubtful; see the notes after them.", "values": {"filled_shells": {"C 2p": {"electrons_per_atom": 2.8, "centre_eV": -5.02, "lower_mark_eV": -9.5, "upper_mark_eV": -1.1}, "H 1s": {"electrons_per_atom": 0.7, "centre_eV": -5.8, "lower_mark_eV": -10.1, "upper_mark_eV": -3.3}, "O 2p": {"electrons_per_atom": 4.5, "centre_eV": -4.28, "lower_mark_eV": -8.6, "upper_mark_eV": -0.9}, "S 3p": {"electrons_per_atom": 2.8, "centre_eV": -5.28, "lower_mark_eV": -9.0, "upper_mark_eV": -1.2}, "Cl 3p": {"electrons_per_atom": 5.1, "centre_eV": -3.45, "lower_mark_eV": -6.7, "upper_mark_eV": -1.7}}, "shares_within_0.3_eV_of_the_valence_band_top_percent": {"C 2p": 84, "O 2p": 7, "S 3p": 4, "Cl 3p": 2, "H 1s": 2, "the rest": 3}, "shares_within_0.3_eV_of_the_conduction_band_bottom_percent": {"C 2p": 87, "O 2p": 5, "H 1s": 2, "S 3p": 1, "the rest": 4}, "shares_of_the_highest_filled_state_percent": {"C 2p": 85, "O 2p": 6, "S 3p": 3, "H 1s": 2, "Cl 3p": 2, "the rest": 2}, "shares_of_the_lowest_empty_state_percent": {"C 2p": 88, "O 2p": 4, "H 1s": 3, "S 3p": 1, "the rest": 4}}, "structure": {"cell": {"a": 8.394, "b": 7.443, "c": 10.994, "alpha": 90, "beta": 96.54, "gamma": 109.34}, "sites": [["C", "2i", -0.0142, 0.245, 0.4682], ["C", "2i", 0.0031, 0.2308, 0.2455], ["C", "2i", 0.0694, 0.8421, 0.8712], ["C", "2i", 0.0867, 0.8325, 0.6537], ["C", "2i", 0.0817, 0.7493, 0.4241], ["C", "2i", 0.0581, 0.3408, 0.6684], ["C", "2i", 0.0757, 0.3859, 0.7936], ["C", "2i", 0.2325, 0.9773, 0.8923], ["C", "2i", 0.248, 0.9718, 0.6743], ["C", "2i", 0.2031, 0.3881, 0.6072], ["C", "2i", 0.2395, 0.4768, 0.8498], ["C", "2i", 0.3101, 0.0487, 1.0197], ["C", "2i", 0.3203, 0.0416, 0.7919], ["C", "2i", 0.3195, 0.0395, 0.3364], ["C", "2i", 0.3662, 0.4789, 0.663], ["C", "2i", 0.3831, 0.5239, 0.7875], ["H", "2i", 0.0332, 0.644, 0.1562], ["H", "2i", -0.0005, 0.2113, 0.0514], ["H", "2i", 0.1266, 0.3418, 0.2593], ["H", "2i", 0.2388, 0.128, 0.0599], ["H", "2i", 0.2201, 1.0181, 0.2597], ["H", "2i", 0.3171, 0.0296, 0.5978], ["H", "2i", 0.3056, 0.1362, 0.4057], ["H", "2i", 0.4415, 0.1421, 1.0218], ["H", "2i", 0.3077, 0.9294, 0.0784], ["H", "2i", 0.4453, 0.1497, 0.8048], ["H", "2i", 0.4457, 0.0936, 0.3066], ["H", "2i", 0.4922, 0.4082, 0.1628], ["H", "2i", 0.5232, 0.4914, 0.3855], ["O", "2i", 0.1598, 0.3288, 0.4867], ["O", "2i", 0.3088, 0.6839, 0.301], ["S", "2i", 0.2987, 0.8122, 0.4026], ["Cl", "2i", 0.268, 0.5378, 1.006]], "relaxed_in": "r²SCAN+rVV10", "starting_structure": "a measured one from the Crystallography Open Database"}, "ground_state": {"method": "r²SCAN+rVV10", "program": "our DFT code", "energy_above_hull_meV_per_atom": 219, "magnetic_order": "none"}, "notes_on_the_results": {"notes": ["What a shell has below the lowest energy that is counted, as in the 2s bands of N, O and F, is left out, so its count can be short. That limit may run through a band here, so the marks and centres of H 1s may depend on it.", "The remaining notes are on the crystal's structure and ground state.", "The crystal's relaxation moved far from the starting structure.", "Its volume ends 6% smaller and its cell's b ends 8% shorter than in the measured structure from which it began. The calculation leaves out thermal and zero-point expansion."]}, "run_times": {"this_property": ["Our DFT code, r²SCAN+rVV10 single point with density of states (66 atoms, 48 k-points, 280-point k-mesh for the density of states): 93 s on 16 vCPUs (AMD EPYC)."]}}